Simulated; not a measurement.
{"formula": "Sc2MgPt4Zn", "space_group": "R-3m", "property": "relaxed structure and formation energy", "method": {"name": "r²SCAN", "program": "our DFT code", "known_error": "On alloys and other crystals with few anions or none in our tests, it missed measured formation enthalpies by 0.05 eV per atom and volumes by 1.5% on average. Its competing phases and elements may have used any of our builds. Put on one zero, their energies agreed within 0.13 meV per atom in nine of ten, but about one magnetic run in fifty ended in another state."}, "notes": ["A learned potential took the relaxation's first steps, and DFT finished it. No distortion of lower symmetry was looked for, except any that an order of spins or orbitals brings, so the crystal may be unstable against one.", "The values with spin–orbit coupling rest on a further run, with no atom moved. All the others leave it out. In our tests on six compounds, our DFT code and VASP differed by 0.01 eV per atom on average in the coupling's effect on the formation energy.", "The hull is built from a list of measured and predicted phases of these elements, in the same method. Most of those were relaxed by a learned potential and then loosely by DFT, which in a few left the potential's cell as it was.", "In our tests the cohesive energies of 22 transition metals missed by 0.4 eV per atom on average, and a compound carries its elements' errors in proportion.", "The states at the Fermi level are averaged over about 0.1 eV.", "A label such as Pt1 counts that element's sites, in the structure's order.", "The formation energy is relative to hcp Sc (ferromagnetic in r²SCAN, unlike the real metal; the moments lower that metal by about 40 meV per Sc atom), hcp Mg, fcc Pt and hcp Zn.", "Our list of phases has no other structure of this formula, so none was compared."], "structure": {"cell": {"a": 4.513, "c": 22.107}, "sites": [["Sc", "6c", 0, 0, 0.2485], ["Mg", "3a", 0, 0, 0], ["Pt", "6c", 0, 0, 0.1251], ["Pt", "6c", 0, 0, 0.3756], ["Zn", "3b", 0, 0, 0.5]], "relaxed_in": "r²SCAN", "before_relaxation": {"source": "a calculated one from the Alexandria database", "space_group": "R-3m", "cell": {"a": 4.544, "c": 22.307}, "sites": [["Sc", "6c", 0, 0, 0.2483], ["Mg", "3a", 0, 0, 0], ["Pt", "6c", 0, 0, 0.125], ["Pt", "6c", 0, 0, 0.3753], ["Zn", "3b", 0, 0, 0.5]]}}, "values": {"formation_energy_eV_per_atom": -1.054, "energy_above_hull_meV_per_atom": 40, "cohesive_energy_eV_per_atom": 5.3, "band_gap_eV": 0.0, "states_at_fermi_level_per_eV_per_atom": 0.45, "unenhanced_sommerfeld_coefficient_mJ_per_K2_per_mol_of_atoms": 1.07, "density_g_per_cm3": 12.26, "volume_Å3_per_atom": 16.25, "magnetic_order": "none", "formation_energy_with_spin_orbit_eV_per_atom": -1.019, "band_gap_with_spin_orbit_eV": 0.0, "states_at_fermi_level_with_spin_orbit_per_eV_per_atom": 0.48, "dimensions_of_bonding": 3, "is_polar": false, "nearest_neighbours_Å": {"Sc–Pt": 2.73, "Pt–Zn": 2.75, "Mg–Pt": 2.77}, "neighbours": {"Sc": "8 Pt at 2.73 to 2.81 Å, 3 Zn at 3.17 Å and 3 Mg at 3.21 Å", "Mg": "8 Pt at 2.77 Å and 6 Sc at 3.21 Å", "Pt1": "4 Sc (1 at 2.73 and 3 at 2.75 Å), 3 Zn at 2.76 Å, 1 Mg at 2.77 Å and 6 Pt (3 at 3.18 and 3 at 3.19 Å)", "Pt2": "1 Zn at 2.75 Å, 3 Mg at 2.77 Å, 4 Sc (3 at 2.77 and 1 at 2.81 Å) and 6 Pt (3 at 3.18 and 3 at 3.21 Å)", "Zn": "8 Pt (2 at 2.75 and 6 at 2.76 Å) and 6 Sc at 3.17 Å"}, "lowest_mixture_of_other_formulas": [{"formula": "ScMgPt2", "space_group": "P4/mmm", "share_of_atoms": 0.5, "formation_energy_eV_per_atom": -1.14, "structure_is_from": "OQMD"}, {"formula": "ScPt2Zn", "space_group": "I4/mmm", "share_of_atoms": 0.5, "formation_energy_eV_per_atom": -1.048, "structure_is_from": "OQMD"}], "energy_above_that_mixture_meV_per_atom": 40}, "notes_on_the_results": {"notes": ["No lower state came from starting with parallel spins."]}, "run_times": {"relaxation_and_ground_state": ["The learned potential PET-MAD, first guess at the structure, which DFT may not use (8 atoms): 16 s on 4 vCPUs (AMD EPYC).", "Our DFT code, r²SCAN single point, 5 runs (8 atoms): from 7 s (256 k-points, light settings) to 16 s (864 k-points) on 4 vCPUs (AMD EPYC), summing to 52 s.", "Our DFT code, r²SCAN relaxation (8 atoms, 256 k-points, 5 steps): 19 s on 4 vCPUs (AMD EPYC).", "Our DFT code, r²SCAN single point with band energies (8 atoms, 392 k-points, bands at 180 k-points): 10 s on 16 vCPUs (AMD EPYC).", "Our DFT code, r²SCAN single point with density of states (8 atoms, 196 k-points, 1,568-point k-mesh for the density of states): 11 s on 4 vCPUs (AMD EPYC).", "Our DFT code, r²SCAN+SOC single point with density of states (8 atoms, 196 k-points, 1,568-point k-mesh for the density of states): 18 s on 16 vCPUs (AMD EPYC).", "Together these used 14 vCPU-minutes."]}}